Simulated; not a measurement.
{"formula": "Al2O3", "crystal": "Al2O3", "space_group": "R-3c", "property": "how much a point defect lowers the lattice thermal conductivity", "of": {"defect": "W on Al's site", "site": "12c (0, 0, 0.1482)", "charge": 0, "unpaired_electrons": 3, "guest's_distance_from_that_site_in_r²SCAN_Å": 0.0, "masses_amu": {"W": 183.8, "Al": 27.0}, "1e20_per_cm3_as_percent_of_the_atoms": 0.085}, "series": ["Defects on Al's site in Al2O3, at a charge of 0, as scatterers of heat", "W on Al's site in Al2O3, at each charge, as a scatterer of heat", "W on Al's site in different crystals, at a charge of 0, as a scatterer of heat"], "method": {"programs": "VASP 6.6.1 for the forces, phono3py 4.13 for three-phonon scattering and the Boltzmann equation, FourPhonon 1.3 for four-phonon scattering, and our own scripts for the sum over the three lowest branches, isotope scattering (by Tamura's formula), relaxations, force constants and T-matrix", "steps": ["The defect's spin and starting structure were taken from a separate search of ours in VASP, among several structures. By that search's energies in r²SCAN, set against HSE06's band edges, this is its stable charge for Fermi levels from 4.35 to 7.19 eV above the valence-band top, in a gap of 8.11 eV.", "It was relaxed in r²SCAN in supercells of 80 and 160 sites, and from r²SCAN's structure in HSE06 and in PBEsol in 80, each at that method's own lattice constants, with its spin held. Its distances and stretching constants are given for the large supercell in r²SCAN, and for the small one in the other two. ", "In each of those, force constants were calculated for the guest and its first neighbours, and for any far-moved or spin-bearing atoms and their neighbours, by moves of ±0.02 Å, with symmetry used for equivalent atoms. In r²SCAN's small supercell that was done for the nearest 11 atoms, out to about the second neighbours, and every method takes the outer ones' part from there. HSE06 and PBEsol take the change from the small supercell to the large one from r²SCAN. Further out, to about 8 Å, the change in the force constants comes from the defect's strain and the pure crystal's third-order constants.", "Each phonon's rate of scattering is the T-matrix's, which holds to all orders for one defect in an endless crystal (after Mingo and others, 2010). It's averaged over the defect's orientations, multiplied by the concentration, and added to the phonon's other rates. A rate that is given for a frequency is a weighted mean over the phonons within about 12% of it, each scaled to it as the fourth power (or within about 20% and as the square, for the pure crystal's). So near a sharp resonance it can be far from the rate at that very frequency. Mass and bonds interfere, so their separate parts don't add up to the whole. A resonance here is a frequency at which one scattering channel's phase shift rises through an odd multiple of π/2, where that channel scatters as strongly as it can. It may be sharp or very broad, and is counted only if the shift goes on by at least 0.1π before it falls back. The shifts are found with the crystal's spectrum smoothed over about 0.2% of its highest frequency, so a resonance that needs a sharper feature of that spectrum, such as a flat band's edge, isn't counted. In 200 tests on coarser grids of frequencies and wavevectors, 96% gave the same result within 3%. In the others the lowest resonance moved by up to 60%, or was found on only one grid.", "The pure crystal was relaxed in each method, at 0 K and with no thermal expansion. HSE06's was relaxed in r²SCAN with the hybrid's change in the forces and stress added, as found in a supercell of 80 atoms.", "Its harmonic force constants come from moving each atom by ±0.02 Å, in r²SCAN in a supercell of 160 atoms. HSE06's and PBEsol's are those, plus the method's own difference from r²SCAN in 80 atoms. Each supercell has one k-point, away from Γ, and a cutoff of 420 eV. The dipoles' long-range part has VASP's Born charges in PBEsol, and the electronic permittivity in r²SCAN from our DFT code. It's multiplied by 1.01 in HSE06 and 0.92 in PBEsol, as fitted to their distant force constants.", "Its third- and fourth-order constants were fitted to the forces in small, randomly shaken supercells, in r²SCAN and in PBEsol. HSE06 has no fit of its own. It takes r²SCAN's, with the third order multiplied by 0.99, the ratio of the two methods' cubic forces in one shaken supercell.", "The conductivity is the lattice's alone, with three-phonon, four-phonon and natural isotope scattering, and is a mean over directions unless one is named. Relaxation times were summed over a mesh of 2,535 wavevectors, except in the three lowest branches, which our own script summed over 6,000 distinct ones that crowd towards Γ. There the three- and four-phonon rates are interpolated, with the three-phonon ones near Γ calculated on meshes two and four times as fine. For longer waves than were calculated, both are taken to fall as the square of the frequency. What the full solution of the Boltzmann equation adds to the relaxation times' result was taken from a mesh of 441 wavevectors, and the tunnelling between branches was added."], "known_error": "This method missed our pass mark against measurements at 300 K. For 11 impurities that give few free carriers, r²SCAN's added thermal resistivity is typically off by a factor of 1.6, either way, where the mark was 1.5. The worst three are off by 2.5 to 3, and the conductivity itself typically by 22%. Of 21 pairs of their samples that differ clearly, 15 are in the right order. A twelfth impurity gave no result. No oxide is in that check. The change in the force constants is cut off beyond the nearest atoms, in every method alike. Against r²SCAN's own forces for a frozen sound wave, on ten dopants, that put the bonds' part of the scattering off by about 10% in the middle of the acoustic band, and by a typical factor of 1.5 (2.7 at worst) at the lowest frequencies tested, either way. Against published calculations of 12 defects, r²SCAN's added resistivity is within 40% for nine. For three shallow dopants it's about two to four times smaller than theirs, which we haven't explained."}, "results": {"r²SCAN": {"mean_conductivity_at_300_K_W_per_m_K": {"pure": 38.8, "1e17 per cm³": 38.8, "1e18 per cm³": 38.4, "1e19 per cm³": 35.7, "1e20 per cm³": 25.6, "1e21 per cm³": 11.4}, "defects_per_cm3_that_lower_it_by": {"a tenth": 1.3e+19, "half": 2.6e+20}, "with_1e20_defects_per_cm3": {"fall_at_300_K_percent": 34, "added_thermal_resistivity_at_300_K_m_K_per_kW": 13, "conductivity_at_300_K_with_part_of_the_scattering_W_per_m_K": {"the change of mass alone": 27.7, "the change of the bonds alone": 34.4}, "other_conductivities_W_per_m_K": {"across c, at 300 K": {"pure": 38.9, "with_defects": 25.9}, "along c, at 300 K": {"pure": 38.7, "with_defects": 25.0}, "at 200 K": {"pure": 76.0, "with_defects": 39.1}, "at 400 K": {"pure": 26.5, "with_defects": 19.6}, "at 600 K": {"pure": 16.7, "with_defects": 13.7}, "with boundaries that limit free paths to 20 nm, at 300 K": {"pure": 13.3, "with_defects": 10.7}, "with boundaries that limit free paths to 100 nm, at 300 K": {"pure": 22.5, "with_defects": 15.6}, "with boundaries that limit free paths to 1000 nm, at 300 K": {"pure": 32.2, "with_defects": 20.5}}, "below_which_half_of_the_heat_is_carried_by_relaxation_times_at_300_K": {"frequency_THz": {"pure": 5.1}, "free_path_nm": {"pure": 53}}, "mean_scattering_rates_of_phonons_at_300_K_per_ns": {"2 THz": {"by_the_defects": 4.3, "by_their_mass_alone": 4.2, "by_their_bonds_alone": 0.47, "in_the_pure_crystal": 33}, "3 THz": {"by_the_defects": 50, "by_their_mass_alone": 66, "by_their_bonds_alone": 2.5, "in_the_pure_crystal": 75}, "4 THz": {"by_the_defects": 440, "by_their_mass_alone": 570, "by_their_bonds_alone": 8.0, "in_the_pure_crystal": 130}, "6 THz": {"by_the_defects": 150, "by_their_mass_alone": 87, "by_their_bonds_alone": 39, "in_the_pure_crystal": 260}, "8 THz": {"by_the_defects": 110, "by_their_mass_alone": 70, "by_their_bonds_alone": 63, "in_the_pure_crystal": 360}, "12 THz": {"by_the_defects": 130, "by_their_mass_alone": 43, "by_their_bonds_alone": 110, "in_the_pure_crystal": 350}}}, "lowest_resonance": {"frequency_THz": 4.0}, "the_guest's_neighbours": [{"to": "3 O", "distance_Å": 2.04, "stretching_constant_eV_per_Å2": 14.4}, {"to": "3 O", "distance_Å": 2.09, "stretching_constant_eV_per_Å2": 10.8}], "Al's_neighbours_in_the_pure_crystal": [{"to": "3 O", "distance_Å": 1.85, "stretching_constant_eV_per_Å2": 6.7}, {"to": "3 O", "distance_Å": 1.97, "stretching_constant_eV_per_Å2": 1.5}], "principal_stiffnesses_against_moving_that_atom_alone_eV_per_Å2": {"W": [32.5, 39.0, 39.0], "Al in the pure crystal": [20.3, 23.0, 23.0]}}, "HSE06": {"mean_conductivity_at_300_K_W_per_m_K": {"pure": 36.7, "1e17 per cm³": 36.6, "1e18 per cm³": 36.3, "1e19 per cm³": 33.9, "1e20 per cm³": 24.6, "1e21 per cm³": 11.2}, "defects_per_cm3_that_lower_it_by": {"a tenth": 1.5e+19, "half": 2.8e+20}, "with_1e20_defects_per_cm3": {"fall_at_300_K_percent": 33, "added_thermal_resistivity_at_300_K_m_K_per_kW": 13, "conductivity_at_300_K_with_part_of_the_scattering_W_per_m_K": {"the change of mass alone": 26.5, "the change of the bonds alone": 33.0}, "other_conductivities_W_per_m_K": {"across c, at 300 K": {"pure": 36.7, "with_defects": 24.9}, "along c, at 300 K": {"pure": 36.6, "with_defects": 24.1}, "at 200 K": {"pure": 71.3, "with_defects": 37.6}, "at 400 K": {"pure": 25.2, "with_defects": 18.8}, "at 600 K": {"pure": 15.9, "with_defects": 13.2}, "with boundaries that limit free paths to 20 nm, at 300 K": {"pure": 12.9, "with_defects": 10.4}, "with boundaries that limit free paths to 100 nm, at 300 K": {"pure": 21.5, "with_defects": 15.1}, "with boundaries that limit free paths to 1000 nm, at 300 K": {"pure": 30.5, "with_defects": 19.7}}, "below_which_half_of_the_heat_is_carried_by_relaxation_times_at_300_K": {"frequency_THz": {"pure": 5.1}, "free_path_nm": {"pure": 51}}, "mean_scattering_rates_of_phonons_at_300_K_per_ns": {"2 THz": {"by_the_defects": 4.3, "by_their_mass_alone": 4.4, "by_their_bonds_alone": 0.46, "in_the_pure_crystal": 35}, "3 THz": {"by_the_defects": 47, "by_their_mass_alone": 73, "by_their_bonds_alone": 2.4, "in_the_pure_crystal": 80}, "4 THz": {"by_the_defects": 410, "by_their_mass_alone": 550, "by_their_bonds_alone": 7.6, "in_the_pure_crystal": 140}, "6 THz": {"by_the_defects": 150, "by_their_mass_alone": 83, "by_their_bonds_alone": 35, "in_the_pure_crystal": 280}, "8 THz": {"by_the_defects": 110, "by_their_mass_alone": 68, "by_their_bonds_alone": 57, "in_the_pure_crystal": 380}, "12 THz": {"by_the_defects": 130, "by_their_mass_alone": 42, "by_their_bonds_alone": 110, "in_the_pure_crystal": 380}}}, "lowest_resonance": {"frequency_THz": 4.1}, "the_guest's_neighbours": [{"to": "3 O", "distance_Å": 2.03, "stretching_constant_eV_per_Å2": 14.7}, {"to": "3 O", "distance_Å": 2.08, "stretching_constant_eV_per_Å2": 11.1}], "Al's_neighbours_in_the_pure_crystal": [{"to": "3 O", "distance_Å": 1.85, "stretching_constant_eV_per_Å2": 6.4}, {"to": "3 O", "distance_Å": 1.97, "stretching_constant_eV_per_Å2": 1.4}], "principal_stiffnesses_against_moving_that_atom_alone_eV_per_Å2": {"W": [34.0, 39.7, 39.7], "Al in the pure crystal": [19.9, 22.7, 22.7]}}, "PBEsol": {"mean_conductivity_at_300_K_W_per_m_K": {"pure": 35.9, "1e17 per cm³": 35.9, "1e18 per cm³": 35.6, "1e19 per cm³": 33.1, "1e20 per cm³": 23.9, "1e21 per cm³": 10.8}, "defects_per_cm3_that_lower_it_by": {"a tenth": 1.4e+19, "half": 2.7e+20}, "with_1e20_defects_per_cm3": {"fall_at_300_K_percent": 33, "added_thermal_resistivity_at_300_K_m_K_per_kW": 14, "conductivity_at_300_K_with_part_of_the_scattering_W_per_m_K": {"the change of mass alone": 25.9, "the change of the bonds alone": 31.9}, "other_conductivities_W_per_m_K": {"across c, at 300 K": {"pure": 36.1, "with_defects": 24.3}, "along c, at 300 K": {"pure": 35.5, "with_defects": 23.1}, "at 200 K": {"pure": 69.5, "with_defects": 36.4}, "at 400 K": {"pure": 24.7, "with_defects": 18.3}, "at 600 K": {"pure": 15.6, "with_defects": 12.8}, "with boundaries that limit free paths to 20 nm, at 300 K": {"pure": 12.7, "with_defects": 10.3}, "with boundaries that limit free paths to 100 nm, at 300 K": {"pure": 21.2, "with_defects": 14.8}, "with boundaries that limit free paths to 1000 nm, at 300 K": {"pure": 29.9, "with_defects": 19.3}}, "below_which_half_of_the_heat_is_carried_by_relaxation_times_at_300_K": {"frequency_THz": {"pure": 5.0}, "free_path_nm": {"pure": 49}}, "mean_scattering_rates_of_phonons_at_300_K_per_ns": {"2 THz": {"by_the_defects": 5.1, "by_their_mass_alone": 5.0, "by_their_bonds_alone": 0.56, "in_the_pure_crystal": 36}, "3 THz": {"by_the_defects": 66, "by_their_mass_alone": 91, "by_their_bonds_alone": 3.0, "in_the_pure_crystal": 81}, "4 THz": {"by_the_defects": 460, "by_their_mass_alone": 510, "by_their_bonds_alone": 9.7, "in_the_pure_crystal": 140}, "6 THz": {"by_the_defects": 130, "by_their_mass_alone": 76, "by_their_bonds_alone": 47, "in_the_pure_crystal": 280}, "8 THz": {"by_the_defects": 110, "by_their_mass_alone": 67, "by_their_bonds_alone": 58, "in_the_pure_crystal": 360}, "12 THz": {"by_the_defects": 120, "by_their_mass_alone": 39, "by_their_bonds_alone": 100, "in_the_pure_crystal": 380}}}, "lowest_resonance": {"frequency_THz": 3.8}, "the_guest's_neighbours": [{"to": "3 O", "distance_Å": 2.04, "stretching_constant_eV_per_Å2": 14.2}, {"to": "3 O", "distance_Å": 2.08, "stretching_constant_eV_per_Å2": 10.7}], "Al's_neighbours_in_the_pure_crystal": [{"to": "3 O", "distance_Å": 1.86, "stretching_constant_eV_per_Å2": 6.4}, {"to": "3 O", "distance_Å": 1.97, "stretching_constant_eV_per_Å2": 1.6}], "principal_stiffnesses_against_moving_that_atom_alone_eV_per_Å2": {"W": [31.8, 37.6, 37.6], "Al in the pure crystal": [19.0, 21.7, 21.7]}}}, "agreement": "At 300 K, 1e20 of these defects per cm³ lower the mean conductivity by 34% in r²SCAN, 33% in HSE06 and 33% in PBEsol. So the methods agree closely on the added resistivity, whose largest value is 1.05 times the smallest. Beside that of the Al that it replaces, the guest's mean stiffness is 67% higher in r²SCAN, 74% higher in HSE06 and 71% higher in PBEsol. In every method the change of mass alone scatters more than that of the bonds. The lowest resonance is at 4.0 THz in r²SCAN, 4.1 THz in HSE06 and 3.8 THz in PBEsol.", "structure": {"host": {"cell_in_Å": {"r²SCAN": {"a": 4.754, "c": 12.98}, "HSE06": {"a": 4.751, "c": 12.973}, "PBEsol": {"a": 4.773, "c": 13.008}}, "sites_in_r²SCAN": [["Al", "12c", 0.0, 0.0, 0.1482], ["O", "18e", 0.3063, 0.0, 0.25]], "starting_structure": "a measured one from the Crystallography Open Database"}, "the_guest's_place_in_r²SCAN_as_fractions_of_the_cell": [0.0, 0.0, 0.148], "nearby_atoms_in_r²SCAN_in_Å_from_the_guest_with_x_along_a_and_y_in_the_plane_of_a_and_b": [["W", 0.0, 0.0, 0.0], ["O", 1.02, 1.53, -0.89], ["O", -1.83, 0.12, -0.89], ["O", 0.81, -1.65, -0.89], ["O", 1.55, 0.04, 1.41], ["O", -0.8, 1.32, 1.41], ["O", -0.74, -1.36, 1.41], ["Al", 0.0, 0.0, 2.7], ["Al", -2.43, 1.39, 0.48], ["Al", 0.01, -2.8, 0.48], ["Al", 2.42, 1.41, 0.48]]}, "notes": {"on all the methods": ["These values are for this defect alone, spread at random, with no clusters or precipitates. The higher concentrations may be far more than the crystal can dissolve.", "Scattering by the defect's spin, or by its hopping between equivalent distortions, is left out.", "Spin–orbit coupling is left out.", "In r²SCAN, the added resistivity at 1e20 per cm³ changes by 0.33% without the finest mesh of wavevectors, by relaxation times, and by 1.1% if the second neighbours' own force constants come from the strain alone.", "One of the pure crystal's shear moduli can be found from its long waves in two ways, which elasticity requires to agree. As speeds of sound, they differ by 7% in r²SCAN, probably from errors in the supercell's most distant force constants. ", "The pure crystal's own force constants and scattering rates were calculated once beforehand, in 304 core-hours, which the runs below leave out."]}, "run_times": ["r²SCAN relaxation in VASP (80 atoms): 567 s on 16 vCPUs (AMD EPYC).", "r²SCAN force constants in VASP, 2 runs (80 atoms): 622 to 2,417 s each on 16 vCPUs (AMD EPYC).", "the change in the force constants, and the supercell's stability, 4 runs: 1 to 2 s each on 4 vCPUs (AMD EPYC, Intel Xeon).", "r²SCAN relaxation in VASP (160 atoms): 884 s on 32 vCPUs (AMD EPYC).", "r²SCAN force constants in VASP, 3 runs (160 atoms): 914 to 1,195 s each on 32 vCPUs (AMD EPYC, Intel Xeon).", "the T-matrix, and the Boltzmann equation in phono3py, 3 runs: 146 to 257 s each on 16 vCPUs (AMD EPYC).", "the scattering's phase shifts, for any resonances, 3 runs: 94 to 120 s each on 16 vCPUs (AMD EPYC).", "HSE06 relaxation in VASP (80 atoms): 1,119 s on 16 vCPUs (Intel Xeon).", "HSE06 single point, with the orbitals' phases, in VASP (80 atoms): 614 s on 16 vCPUs (Intel Xeon).", "HSE06 force constants in VASP, 3 runs (80 atoms): 1,878 to 3,299 s each on 16 vCPUs (AMD EPYC, Intel Xeon).", "PBEsol relaxation in VASP (80 atoms): 218 s on 16 vCPUs (Intel Xeon).", "PBEsol force constants in VASP (80 atoms): 709 s on 16 vCPUs (Intel Xeon)."]}